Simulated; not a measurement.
{"formula": "Y2PdZn", "space_group": "Fm-3m", "property": "relaxed structure and formation energy", "method": {"name": "r²SCAN", "program": "dft", "known_error": "On alloys and other crystals with few anions or none in our tests, it missed measured formation enthalpies by 0.05 eV per atom and volumes by 1.5% on average. Its competing phases and elements may have used any of our builds. Put on one zero, their energies agreed within 0.13 meV per atom in nine of ten, but about one magnetic run in fifty ended in another state."}, "notes": ["A learned potential took the relaxation's first steps, and DFT finished it. No distortion of lower symmetry was looked for, except any that an order of spins or orbitals brings, so the crystal may be unstable against one.", "The hull is built from a list of measured and predicted phases of these elements, in the same method. Most of those were relaxed by a learned potential and then loosely by DFT, which in a few left the potential's cell as it was.", "In our tests the cohesive energies of 22 transition metals missed by 0.4 eV per atom on average, and a compound carries its elements' errors in proportion.", "The states at the Fermi level are averaged over about 0.1 eV.", "The formation energy is relative to hcp Y (ferromagnetic in r²SCAN, unlike the real metal; the moments lower that metal by about 40 meV per Y atom), fcc Pd (ferromagnetic in r²SCAN, unlike the real metal; the moments lower that metal by about 10 meV per Pd atom) and hcp Zn."], "structure": {"cell": {"a": 7.059}, "sites": [["Y", "8c", 0.25, 0.25, 0.25], ["Pd", "4a", 0, 0, 0], ["Zn", "4b", 0.5, 0.5, 0.5]], "relaxed_in": "r²SCAN", "before_relaxation": {"source": "a calculated one from the Alexandria database", "space_group": "Fm-3m", "cell": {"a": 7.098}, "sites": [["Y", "8c", 0.25, 0.25, 0.25], ["Pd", "4a", 0, 0, 0], ["Zn", "4b", 0.5, 0.5, 0.5]]}}, "values": {"formation_energy_eV_per_atom": -0.623, "energy_above_hull_meV_per_atom": 31, "cohesive_energy_eV_per_atom": 4.08, "band_gap_eV": 0.0, "states_at_fermi_level_per_eV_per_atom": 0.55, "unenhanced_sommerfeld_coefficient_mJ_per_K2_per_mol_of_atoms": 1.29, "density_g_per_cm3": 6.6, "volume_Å3_per_atom": 21.98, "magnetic_order": "none", "dimensions_of_bonding": 3, "is_polar": false, "nearest_neighbours_Å": {"Y–Pd": 3.06, "Y–Zn": 3.06}, "neighbours": {"Y": "4 Zn at 3.06 Å, 4 Pd at 3.06 Å and 6 Y at 3.53 Å", "Pd": "8 Y at 3.06 Å [cube]", "Zn": "8 Y at 3.06 Å [cube]"}, "shortest_distances_of_other_pairs_Å": {"Pd–Zn": 3.53}, "lowest_mixture_of_other_formulas": [{"formula": "YPd", "space_group": "Cmcm", "share_of_atoms": 0.5, "formation_energy_eV_per_atom": -0.921, "structure_is_from": "the Materials Project"}, {"formula": "YZn", "space_group": "Pm-3m", "share_of_atoms": 0.5, "formation_energy_eV_per_atom": -0.386}], "energy_above_that_mixture_meV_per_atom": 31}, "notes_on_the_results": {"notes": ["Another structure of this formula, one from Alexandria in space group P4/mmm, lies 20 meV per atom below the crystal. That structure has a formation energy of −0.642 eV per atom and 21.9 Å³ per atom, and is listed with 4 atoms in its primitive cell. On its own mesh of k-points, that structure's gap is zero in r²SCAN.", "The relaxed crystal is itself among the listed phases, one built by analogy with a form of Tm₂PdZn.", "No lower state came from starting with parallel or opposed spins."]}, "run_times": {"relaxation_and_ground_state": ["The learned potential PET-MAD, first guess at the structure, which DFT may not use (4 atoms): 18 s on 4 vCPUs (AMD EPYC).", "r²SCAN single point, 9 runs: from 2 s (4 atoms, 7×7×7 k-mesh, light settings) to 9 s (8 atoms, 256 k-points, spin-polarised, light settings) on 4 vCPUs (AMD EPYC), summing to 33 s.", "r²SCAN relaxation, 2 runs (4 atoms): 3 s (432 k-points, 4 steps) and 5 s (13×13×13 k-mesh, 3 steps) on 4 vCPUs (AMD EPYC).", "r²SCAN single point with band energies (4 atoms, 8×8×8 k-mesh, bands at 96 k-points): 4 s on 4 vCPUs (AMD EPYC).", "Together these used 4.2 vCPU-minutes."]}}